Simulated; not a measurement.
{"material": "amorphous Ti₃₇Ta₃₃Nb₃₀ oxide", "nominal_atomic_percent": {"Nb": 9.05, "O": 69.83, "Ta": 9.95, "Ti": 11.16}, "how_its_cells_were_made": "The learned potential PET-MAD-S 1.6 cooled 6 melts of about 98 atoms (starting temperature 3700 to 4400 K) at 80 to 98 K/ps, with its pressure corrected to DFT's, to 45% of their starting temperature, and then to 300 K in a few ps. VASP, in r²SCAN+rVV10 without spin, then relaxed each glass's atoms and volume at 0 K. Springs kept the hot anions from pairing. So fast a quench leaves more disorder than a real glass has, and the composition may really crystallise or unmix.", "cell": "Number 4 of 6. One cell's values scatter about the glass's.", "atoms_in_the_cell": {"Nb": 9, "O": 72, "Ta": 11, "Ti": 11}, "structure": {"method": "A learned potential's quench, last relaxed in r²SCAN+rVV10 by our DFT code.", "cubic_cell_side_angstrom": 11.046, "positions_angstrom": {"Nb": [[3.62, 10.26, 2.38], [5.56, 7.77, 7.12], [4.29, 0.43, 6.13], [2.47, 6.99, 5.62], [5.5, 7.34, 3.4], [1.27, 6.04, 2.73], [4.72, 5.16, 1.27], [2.46, 2.96, 2.2], [10.8, 7.21, 9.27]], "O": [[1.33, 7.53, 3.94], [5.69, 11.02, 10.15], [9.59, 1.85, 8.94], [3.49, 1.17, 2.21], [8.75, 0.12, 1.51], [9.96, 1.88, 5.96], [10.78, 5.44, 10.2], [2.56, 10.89, 6.2], [3.84, 5.76, 10.63], [0.44, 0.62, 7.99], [6.98, 1.95, 1.78], [5.63, 11.04, 1.9], [4.57, 0.41, 8.18], [5.63, 9.93, 6.29], [1.48, 3.02, 6.67], [6.14, 2.68, 4.33], [6.27, 1.35, 6.58], [7.24, 7.98, 3.24], [1.91, 5.28, 4.56], [4.64, 0.49, 4.27], [2.47, 9.81, 8.5], [10.97, 10.54, 5.58], [7.76, 0.23, 8.07], [9.24, 7.71, 10.13], [2.81, 0.63, 10.35], [6.72, 6.64, 10.38], [4.01, 2.33, 6.38], [7.29, 1.68, 10.41], [1.11, 1.66, 1.56], [10.76, 9.34, 8.57], [0.77, 3.95, 2.6], [10.52, 6.57, 7.63], [2.1, 9.92, 3.29], [4.72, 9.06, 3.27], [6.27, 7.36, 5.45], [6.68, 8.58, 8.46], [9.75, 2.84, 0.56], [2.93, 4.97, 2.1], [10.91, 0.43, 10.84], [8.22, 4.19, 10.03], [1.75, 7.15, 1.3], [4.28, 8.43, 9.7], [6.13, 3.25, 8.32], [3.34, 9.52, 0.64], [10.45, 5.94, 2.58], [2.64, 3.12, 0.28], [8.12, 0.26, 4.73], [9.86, 2.11, 3.17], [4.47, 7.13, 1.53], [7.96, 5.75, 8.07], [4.71, 4.58, 5.77], [9.92, 8.6, 3.92], [10.8, 10.86, 3.09], [10.06, 4.04, 7.88], [1.18, 8.46, 6.1], [4.61, 3.28, 2.04], [2.88, 2.96, 4.08], [8.23, 4.26, 2.14], [8.9, 6.54, 5.43], [1.62, 7.51, 9.77], [5.87, 5.56, 2.72], [6.8, 9.16, 0.54], [2.51, 5.59, 6.85], [3.75, 8.01, 6.77], [7.63, 4.13, 6.17], [8.28, 9.14, 6.19], [0.77, 2.88, 9.44], [3.92, 6.87, 4.44], [8.49, 10.26, 10.18], [6.06, 4.24, 0.09], [9.89, 4.34, 4.89], [5.4, 6.1, 8.03]], "Ta": [[2.87, 3.94, 5.73], [3.14, 7.47, 10.95], [6.01, 3.27, 6.17], [1.08, 9.98, 7.29], [10.09, 3.74, 9.94], [10.94, 2.38, 7.43], [9.89, 4.11, 3.11], [5.39, 1.76, 2.88], [3.93, 10.33, 9.67], [7.1, 0.03, 0.59], [6.6, 5.17, 9.22]], "Ti": [[6.38, 1.28, 8.73], [7.34, 10.67, 6.36], [1.54, 1.79, 10.74], [9.07, 5.26, 6.65], [9.87, 0.01, 9.37], [7.67, 3.31, 0.67], [9.81, 0.72, 4.54], [0.47, 9.31, 4.22], [7.49, 8.34, 10.12], [8.36, 8.06, 4.72], [10.36, 0.9, 1.68]]}}, "density": {"method": "The volume that VASP's r²SCAN+rVV10 gave after the learned potential's quench.", "known_error": "It was 4% from the measured density (root mean square) in 45 oxide glasses and dense films.", "g_per_cm3": 5.55}, "thermal_conductivity": {"method": "Calculated by the harmonic theory of Allen and Feldman, in r²SCAN+rVV10 without spin, by our plane-wave PAW DFT code. That relaxed the cell's atoms again at its volume, to 0.003 eV/Å, and found its force constants by perturbation theory, at 500 eV and Γ. They were interpolated to 4×4×4 wavevectors, with the long-ranged forces of the Born charges. A mode's diffusivity sums its couplings to the others by the heat flux, and we gave that sum's delta function a Gaussian's standard deviation of 1.1 meV, which is four spacings of the lower half of the modes. The modes have Bose–Einstein statistics, and the structure is frozen at every temperature. Anharmonicity, the long free paths of sound waves, any electrons' heat and a film's interfaces are left out.", "known_error": "It usually reads low, and it failed its check on films. For about 55 bulk oxide glasses at room temperature, it gave a median 0.8 of the measured value, and 0.65 to 1.1 for eight in ten. About a quarter of those were measured as diffusivities, which we multiplied by our own heat capacities. For 19 oxide and nitride films the median was 0.8 too, but that range was 0.5 to 1.6, and it predicted the changes between one laboratory's films no better than assuming none. In–Zn and In–Ga–Zn oxides read 0.45 to 0.75, and no oxide of Hf or Zr could be checked. Other temperatures are nearly unchecked, and the cold values can be much lower still, as Si₃N₄'s was at 100 K.", "at_300_k_w_per_m_k": 0.808, "along_x_y_and_z_at_300_k_w_per_m_k": [0.815, 0.868, 0.742], "by_temperature_w_per_m_k": {"100 K": 0.391, "150 K": 0.549, "200 K": 0.663, "250 K": 0.747, "300 K": 0.808, "400 K": 0.888, "500 K": 0.935, "600 K": 0.963}}, "dielectric_response": {"method": "Perturbation theory in r²SCAN+rVV10 by our DFT code, on a shifted 2×2×2 mesh, with the ions' part from the harmonic modes at Γ. One soft mode can dominate that part in a cell.", "known_error": "These weren't themselves checked against measurements. In 356 oxide cells both constants were a median 2% above those of a method in VASP, whose static constant erred by about 25% against measured oxides. That one was 1.6 to 1.8 times too high for five of nine films with much La or Zr, and only 0.4 to 0.6 of the four highest measured constants, those of Nb₂O₅, SrTa₂O₆, LaLuO₃ and a bismuth borate.", "electronic_dielectric_constant": 4.83, "static_dielectric_constant": 24.1, "mean_born_charges_e": {"Nb": 6.15, "O": -2.58, "Ta": 6.58, "Ti": 5.29}}, "run_times": ["r²SCAN+rVV10 relaxation, perturbation theory with a field and Allen–Feldman sums in our DFT code (103 atoms): 618 s on 16 vCPUs (AMD EPYC)."]}